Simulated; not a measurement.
{"formula": "Ba2CuAgAu6", "space_group": "C2/m", "property": "band gap", "method": {"name": "HSE06, without phonons or spin–orbit coupling", "program": "dft", "known_error": "In our tests HSE06 closed several narrow gaps, of up to 0.3 eV, and an optical one of 0.75 eV. A zero can also be false where the real crystal has a lower symmetry."}, "structure": {"cell": {"a": 12.82, "b": 5.603, "c": 9.073, "beta": 131.24}, "sites": [["Ba", "4i", 0.2429, 0, 0.6961], ["Cu", "2a", 0, 0, 0], ["Ag", "2d", 0, 0.5, 0.5], ["Au", "4i", 0.2474, 0, 0.1082], ["Au", "8j", 0.0142, 0.2492, 0.7751]], "relaxed_in": "r²SCAN", "starting_structure": "a calculated one from the Alexandria database"}, "values": {"band_gap_eV": 0.0, "band_gap_with_spin_orbit_eV": null}, "ground_state": {"method": "r²SCAN", "program": "dft", "energy_above_hull_meV_per_atom": 73, "band_gap_eV": 0.0, "band_gap_with_spin_orbit_eV": 0.0, "magnetic_order": "none"}, "notes_on_the_results": {"notes": ["HSE06 with spin–orbit coupling wasn't run, since so plain a metal would have no gap with it either."]}, "run_times": {"this_property": ["HSE06 single point with band energies (10 atoms, 75 k-points, bands at 12 k-points): 29 s on 16 vCPUs (AMD EPYC)."]}}